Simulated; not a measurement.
{"formula": "Zr2SnC", "space_group": "P6_3/mmc", "property": "the elastic constants, and the bulk, shear and Young's moduli, in a hybrid", "method": {"name": "small strains in a hybrid, starting from the crystal as relaxed in r²SCANh", "program": "dft", "run_in": "r²SCANh", "as_run": ["The DFT code strained the relaxed crystal in r²SCANh. Its stresses are corrected for a coarse k-mesh by runs of r²SCAN. r²SCAN has next to no gap there, so a second coarse mesh checks that correction. With unscreened exchange a metal's shear constants may be further off."], "in_general": "The crystal is strained slightly along each independent direction, in the hybrid that relaxed it and its own magnetic order. Each cell's atoms are relaxed on a coarse k-mesh, and r²SCAN's change of stress on a fine one corrects for that, except in a magnetic or correlated insulator, or where a strain nearly closes r²SCAN's gap. The moduli are Hill's means at 0 K. The DFT code relaxes the crystal and each strained cell's atoms, and gives the stresses. Our own scripts combine them and fit the constants.", "caveats": ["Those differ slightly, which adds to the error of any difference between the runs, and can by itself fail a check."]}, "caution": "Some of these results are doubtful; see the notes after them.", "values": {"bulk_modulus_in_GPa": 138, "shear_modulus_in_GPa": 87, "Young's_modulus_in_GPa": 216}, "structure": {"cell": {"a": 3.359, "c": 14.701}, "sites": [["Zr", "4f", "1/3", "2/3", 0.5853], ["Sn", "2c", "1/3", "2/3", 0.25], ["C", "2a", 0, 0, 0]], "relaxed_in": "r²SCANh", "starting_structure": "a calculated one from the Materials Project"}, "notes_on_the_results": {"notes": ["The DFT code strained the relaxed crystal in r²SCANh. Its stresses are corrected for a coarse k-mesh by runs of r²SCAN. r²SCAN has next to no gap there, so a second coarse mesh checks that correction. With unscreened exchange a metal's shear constants may be further off.", "Elastic constants in GPa (atoms relaxed under strains of about 2%, x along a and y in the plane of a and b): C₁₁ = 242, C₁₂ = 70.5, C₁₃ = 93.9, C₃₃ = 243, C₄₄ = 99.2.", "A polycrystal, by Hill's mean: bulk modulus 138 GPa, shear modulus 87.3 GPa, Young's modulus 216 GPa, Poisson's ratio 0.24.", "With 243 k-points on the coarse mesh in place of 128, the bulk and shear moduli are 138 and 90.5 GPa, and single strains' stiffnesses move by up to 8%.", "Held at r²SCANh's lattice and not its own, and with its atoms relaxed, r²SCAN gives a bulk modulus of 140 GPa and a shear modulus of 87.4 GPa."], "on_the_method": {"caveats": ["With 243 k-points on the coarse mesh in place of 128, the bulk and shear moduli are 138 and 90.5 GPa, and single strains' stiffnesses move by up to 8%."]}}, "run_times": {"this_calculation": ["r²SCAN relaxation in a fixed cell for the elastic constants, 5 runs (8 atoms, 2,000 k-points): from 28 s (4 steps) to 3.4 min (5 steps) on 16 vCPUs (Intel Xeon), summing to 6.6 min.", "r²SCANh relaxation in a fixed cell for the elastic constants, 4 runs (8 atoms, 128 k-points): from 2.4 min (3 steps) to 4.8 min (4 steps) on 16 vCPUs, summing to 12 min.", "r²SCAN single point for the elastic constants, 8 runs (8 atoms): from 5 s (128 k-points) to 12 s (243 k-points) on 4 vCPUs (Intel Xeon), summing to 61 s.", "r²SCAN single point for the elastic constants, 2 runs (8 atoms, 2,000 k-points): 15 to 24 s each on 4 vCPUs (Intel Xeon).", "r²SCAN single point for the elastic constants, 2 runs (8 atoms, 2,000 k-points): 10 to 12 s each on 16 vCPUs (AMD EPYC).", "r²SCANh single point for the elastic constants, 4 runs (8 atoms, 243 k-points): 37 s to 1.7 min each on 16 vCPUs, summing to 4.8 min.", "Together these used 6.6 vCPU-hours."]}}